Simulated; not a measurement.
{"formula": "Mg2ZnN2", "space_group": "C2/m", "property": "band gap under pressure", "method": {"name": "r²SCAN, from cells of slightly less and more volume with the shape and atoms relaxed, at 0 K", "program": "dft", "known_error": "In our tests of r²SCAN on nine mostly stiff crystals without moments, the gap's dE/d ln V was on average 1.0 eV from the measured one and its dE/dP 7 meV per GPa, though a soft crystal's error per GPa can be many times that."}, "caution": "The crystal's structure or ground state is in some doubt; see the notes after the results.", "structure": {"cell": {"a": 11.135, "b": 3.872, "c": 7.379, "beta": 123.53}, "sites": [["Mg", "4i", 0.0535, 0, 0.2299], ["Mg", "4i", 0.3368, 0, 0.999], ["Zn", "4i", 0.3595, 0, 0.3826], ["N", "4i", 0.18, 0, 0.0995], ["N", "4i", 0.476, 0, 0.6911]], "relaxed_in": "r²SCAN", "starting_structure": "a calculated one from the Alexandria database"}, "values": {"gap_slope_with_pressure_meV_per_GPa": 19.3, "gap_slope_with_log_volume_eV": -1.8, "least_direct_gap_slope_with_log_volume_eV": -1.46, "hydrostatic_bulk_modulus_GPa": 93.4}, "ground_state": {"method": "r²SCAN", "program": "dft", "energy_above_hull_meV_per_atom": 67, "band_gap_eV": 1.06, "magnetic_order": "none"}, "notes_on_the_results": {"notes": ["With 2% less and more volume (steps of 0.02 in ln V), and the shape and atoms relaxed, the pressure changes by +1.90 and −1.83 GPa, which is a bulk modulus of 93.4 GPa. Each 1% of volume changes a by 0.61%, b by −0.03% and c by 0.59%, and the angles too.", "The r²SCAN gap changes by +34 meV when squeezed and by −38 meV when stretched, so dE/d ln V is −1.80 eV and dE/dP is 19.3 meV per GPa.", "The least direct gap changes by +26 meV when squeezed and by −32 meV when stretched, so its dE/d ln V is −1.46 eV and its dE/dP is 15.7 meV per GPa.", "The remaining notes are on the crystal's structure and ground state.", "The crystal lies 67 meV per atom above another structure of this formula, one from our own calculations in space group I4/mmm.", "At its size, the gap in r²SCAN is typically 20 to 40% too narrow, by our tests, and can be under half the real one."]}, "run_times": {"this_property": ["r²SCAN relaxation in a fixed cell, 9 runs (10 atoms, 288 k-points): from 9 s (2 steps) to 18 s (5 steps) on 16 vCPUs (AMD EPYC), summing to 1.8 min.", "r²SCAN single point with band energies, 3 runs (10 atoms, 72 k-points): from 9 s (bands at 76 k-points) to 17 s (bands at 66 k-points) on 4 vCPUs (AMD EPYC), summing to 42 s.", "Together these used 31 vCPU-minutes."]}}